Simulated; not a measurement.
{"formula": "Sc2ZrAl5", "space_group": "I4/mmm", "property": "optical response and colour of a metal", "method": {"name": "r²SCAN", "program": "dft", "known_error": "In our tests on 21 metals, its reflectance near 633 nm missed the measured one by 4 percentage points in the median, but by 19 to 28 in copper, TiN and AuAl₂, and in an earlier test by 38 in VN."}, "notes": ["The spectrum is that of independent particles, without local fields or spin–orbit coupling. The free electrons' damping isn't calculated, but taken as 0.1 eV. The transitions between bands are smeared by 0.1 eV, and their lifetimes, which would smooth peaks and dips, are left out.", "A reflectance is a flat surface's at normal incidence, and the colour is that of its mirror reflection in daylight. They and ε are means over polarisations. The film is free-standing and has that mean ε, and the sunlight is AM1.5G. The sphere is far smaller than the wavelength, and a value for a range is a mean over photon energy.", "These are the figures of the magnetic order that is given, and can change much with that order. The plasma energy and colour can be far off if the moments are false.", "The lowest plasmon is taken as the first energy at which ε₁ rises through zero with an ε₂ under 2, or under 5 if that zero is sharp. The strongest peak of energy loss can lie far higher. Over 8 eV ε₁ often grazes zero, so the plasmon can be many eV wide, and another zero could have counted. Its energy hasn't been tested against measurement."], "caution": "The crystal's structure or ground state is in some doubt; see the notes after the results.", "structure": {"cell": {"a": 4.104, "c": 17.201}, "sites": [["Sc", "4e", 0, 0, 0.2392], ["Zr", "2a", 0, 0, 0], ["Al", "2b", 0, 0, 0.5], ["Al", "8g", 0, 0.5, 0.1228]], "relaxed_in": "r²SCAN", "starting_structure": "a calculated one from the Alexandria database"}, "values": {"unscreened_plasma_energy_of_free_electrons_eV": 3.58, "least_unscreened_plasma_energy_over_polarisations_eV": 2.69, "polarisation_of_plasmon_and_onset": "across c", "lowest_plasmon_eV": 15.5, "interband_onset_eV": null, "reflectance_percent": {"450 nm": 54, "550 nm": 60, "633 nm": 62, "650 nm": 62}, "permittivity_at_633_nm": {"ε1": -0.15, "ε2": 32}, "interband_ε2": {"0.5 eV": 48, "0.75 eV": 25, "1 eV": 23, "1.25 eV": 20, "1.5 eV": 27, "2 eV": 31, "3 eV": 14, "5 eV": 10}, "plasmonic_quality_−ε1/ε2_at_633_nm": 0.0, "colour_CIELAB": {"L*": 82, "a*": 0, "b*": 6, "C*": 6}, "sunlight_absorbed_by_an_opaque_piece_percent": 43, "daylight_through_a_10_nm_film_percent": 18, "width_of_hyperbolic_range_eV": 0.0, "absorption_of_a_small_sphere_in_water_um2_per_um3": {"400 to 700 nm": 13, "700 to 1350 nm": 4.0}, "mean_interband_ε2_from_800_to_2500_nm": 25}, "ground_state": {"method": "r²SCAN", "program": "dft", "energy_above_hull_meV_per_atom": 54, "magnetic_order": "ferromagnetic", "kind_of_order_is_decided_in_this_method": false}, "notes_on_the_results": {"notes": ["The free electrons' plasma energy is 3.58 eV (4.0 across c and 2.7 along c). The plasmon is given for light polarised across c, where the crystal conducts best. That polarisation's ε₁ first rises through zero at 0.87 eV, but with an ε₂ of 26 that is too damped to count as a plasmon. The lowest zero that is sharp, or has little loss, is the plasmon at 15.50 eV.", "Up to 8 eV, the mean ε₂ of the transitions between bands has a local peak of 36 at 1.8 eV. For light polarised across c, the ε₂ of the transitions between bands is already over 1 at 0.3 eV, the lowest energy that is looked at, so no onset is given. A clear window, in which it stays under 1 just above the plasmon, is looked for only where the plasmon lies under 5 eV.", "At 633 nm, by axis, ε is 4.8 + 32i across c and −10 + 31i along c. Depending on the polarisation, it reflects 59% across c and 67% along c, a contrast of 8 points.", "The absorption of a small sphere of it in water has no strong, clear peak between 0.5 and 5 eV, but rises to 49 μm² per μm³ by 5 eV. The sphere's plasmon needs ε₁ near −3.5 and a small ε₂.", "From 4.02 eV to 5.15 eV, ε₁ is negative for one polarisation and positive for another, and that is the widest of several such stretches. But to count as hyperbolic it has to be larger in size than ε₂ in both, and no such range is 0.05 eV wide. Within that stretch it comes nearest at 4.48 eV, where ε is −2.6 + 13i across c and 1.1 + 9.8i along c.", "The remaining notes are on the crystal's structure and ground state.", "The magnetic order is undecided, since the lowest states are too close to rank with confidence. DFT often gives a metal weak moments that the real one lacks, so this one's may not be real."]}, "run_times": {"this_property": ["r²SCAN single point with independent-particle optics (8 atoms, 576 k-points, 84 bands, k·p interpolation between the k-points, spin-polarised): 2.0 min on 4 vCPUs (Intel Xeon)."]}}